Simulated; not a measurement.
{"formula": "CuSb2F8", "space_group": "C2/m", "property": "refractive index and optical absorption", "method": {"name": "r²SCAN+rVV10 by independent particles, moved to HSE06's gap, without excitons, local fields, phonons or spin–orbit coupling", "program": "dft", "known_error": "We have no test on magnets, and in our tests on 54 other crystals with direct gaps over 1.2 eV, it missed the refractive index measured below the gap by 3% on average."}, "notes": ["The onsets share the error of HSE06's gap. In our tests on 44 magnetic insulators of 3d metals, HSE06 missed the measured gap, mostly an edge of absorption, by 0.7 eV on average, and was usually too wide.", "The remaining notes are on the crystal's structure and ground state.", "Without a U, the gap in r²SCAN+rVV10 of a compound with moments on an open d shell can be several times too narrow.", "r²SCAN+rVV10 can choose the wrong magnetic order, or give one to a crystal that really has none."], "caution": "Some of these results are doubtful; see the notes after them.", "values": {"refractive_index_at_long_wavelengths": 1.67, "electronic_permittivity": 2.78, "refractive_index_at_589_nm": 1.7, "refractive_index_at_589_nm_by_polarisation": {"at 43° from c": 1.63, "along b": 1.66, "at 26° from a": 1.81}, "birefringence_at_long_wavelengths": 0.145, "birefringence_at_589_nm": 0.178, "abbe_number": 23, "onset_of_direct_absorption_at_1_per_μm_eV": 3.59, "onset_above_band_gap_eV": 0.03, "onset_of_direct_absorption_at_10_per_μm_eV": 3.87, "direct_absorption_at_589_nm_per_μm": 0, "efficiency_of_an_ideal_solar_cell_0.5_μm_thick_by_direct_absorption_percent": 0.8}, "structure": {"cell": {"a": 9.626, "b": 7.507, "c": 4.766, "beta": 106.62}, "sites": [["Cu", "2a", 0, 0, 0], ["Sb", "4i", 0.3001, 0, 0.5724], ["F", "4i", 0.1167, 0, 0.7572], ["F", "4i", 0.3889, 0, 0.2414], ["F", "8j", 0.1552, 0.1684, 0.2992]], "relaxed_in": "r²SCAN+rVV10", "starting_structure": "a calculated one from the Alexandria database"}, "ground_state": {"method": "r²SCAN+rVV10", "program": "dft", "energy_above_hull_meV_per_atom": 73, "magnetic_order": "antiferromagnetic"}, "notes_on_the_results": {"notes": ["Every transition is moved up by 1.99 eV, which makes the least direct gap 3.59 eV, as in HSE06. The band gap in HSE06 is 3.56 eV, and without phonons nothing is absorbed between the two.", "The transition across r²SCAN+rVV10's least direct gap is forbidden or nearly so: its Kane energy 2|p|²/m is under 0.01 eV. No transition at that point up to 3.0 eV higher has a mean Kane energy of 1 eV.", "Some polarisation reaches 1 per μm at 3.59 eV, and at 3.86 eV all of them do, a spread of 0.27 eV. The first polarisation lies at 33° from c and the last at 49° from c, 16° apart. In between, the strongest absorption falls back to 1.2 per μm, at 3.68 eV.", "Up to 11 eV, the mean ε₂, smoothed by 0.1 eV, has peaks of 1.6 at 4.0 eV, 3.5 at 8.2 eV and 3.0 at 9.8 eV.", "The shift exceeds the gap that it corrects, so the strength of the absorption near the edge is uncertain. Where that absorption is strong, the index is uncertain too, even at long wavelengths. In a magnet one shift for all transitions is crude, and those within an ion's own shell, which colour many such crystals, are missing. Local fields would lower the index and the absorption most for light polarised perpendicular to its chains. If p, d or f levels of Sb form a band edge, spin–orbit coupling mixes them, which can brighten a weak or forbidden transition, though not one that parity forbids, and can shrink the spread between polarisations."]}, "run_times": {"this_property": ["HSE06 single point with band energies (22 atoms, 3×3×3 k-mesh, bands at 8 k-points, spin-polarised): 55 s on 16 vCPUs (AMD EPYC).", "r²SCAN+rVV10 single point with independent-particle optics (22 atoms, 128 k-points, 64-point k-mesh for the optics, 175 bands, k·p interpolation between the k-points, spin-polarised): 57 s on 16 vCPUs (AMD EPYC).", "r²SCAN+rVV10 single point with independent-particle optics (22 atoms, 128 k-points, 1 k-point for the optics, 33 empty bands, spin-polarised): 46 s on 16 vCPUs (AMD EPYC).", "Together these used 42 vCPU-minutes."]}}